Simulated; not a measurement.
{"formula": "SiB6", "space_group": "Pm-3m", "property": "relaxed structure and ground state", "method": {"name": "MS2", "program": "VASP 6.6.1", "in_general": "The crystal is relaxed with density functional theory in VASP, a plane-wave PAW code, using MS2, a meta-GGA functional, with spin. DFT starts from a learned potential's guess (PET-MAD or PET-OMat) where that lies near the starting structure, and from the starting structure too where the guess goes far. A few collinear magnetic orders are tried wherever a moment survives, and the relaxation keeps the starting symmetry unless such an order lowers it. All this is at 0 K, for perfectly ordered crystals, without zero-point energy, spin–orbit coupling, a Hubbard U or long-range dispersion forces. VASP gives the energies, forces and stresses, and our own optimiser moves the atoms and the cell, with the stress corrected for the finite cutoff. In our tests, runs on one structure settled in states up to 0.17 eV per atom apart, and volumes were up to 8% too small."}, "caution": "Some of these results are doubtful; see the notes after them.", "structure": {"cell": {"a": 4.111}, "sites": [["Si", "1a", 0, 0, 0], ["B", "6f", 0.2, 0.5, 0.5]], "relaxed_in": "MS2", "starting_structure": "a calculated one from the Materials Project", "before_relaxation": {"space_group": "Pm-3m", "cell": {"a": 4.134}, "sites": [["Si", "1a", 0, 0, 0], ["B", "6f", 0.2, 0.5, 0.5]]}}, "values": {"volume_Å3_per_atom": 9.93, "density_g_per_cm3": 2.22, "formation_energy_eV_per_atom": 0.508, "band_gap_eV": 0.0, "magnetic_order": "none"}, "notes_on_the_results": {"notes": ["Relaxed SiB₆: space group Pm-3m, 7 atoms in the primitive cell, 9.93 Å³ per atom, 2.22 g/cm³", "Neighbours: Si has 24 B at 3.02 Å. B has 5 B (1 at 1.64 and 4 at 1.74 Å).", "Formation energy: 0.508 eV per atom, from Si (space group Fd-3m) and α-rhombohedral B (space group R-3m).", "Magnetism: no moments survive from a start with parallel spins.", "Band gap (MS2): none, or under 0.05 eV, as the valence and conduction bands touch or nearly do. They are at most 0.01 eV apart, and the search goes no further. The density of states at the Fermi level, averaged over about 0.1 eV, is 0.02 per eV per atom."], "on_the_method": {"caveats": ["This cubic structure comes from an early report, and calculations find it mechanically unstable. Real SiB₆ is a far larger, disordered orthorhombic crystal."]}}, "run_times": {"this_calculation": ["The learned potential PET-MAD, first guess at the structure, which DFT may not use (7 atoms): 17 s on 4 vCPUs (AMD EPYC).", "VASP, MS2 single point (7 atoms, 5×5×5 k-mesh, spin-polarised, light settings): 16 s on 4 vCPUs (AMD EPYC).", "The learned potential PET-OMat, finite-difference Hessian to precondition DFT's relaxation, 3 runs (7 atoms): 9 to 13 s each on 4 vCPUs (AMD EPYC), summing to 31 s.", "VASP, MS2 relaxation, 3 runs (7 atoms, 3 steps): from 31 s (128 k-points) to 37 s (250 k-points) on 4 vCPUs (AMD EPYC), summing to 99 s.", "VASP, MS2 single point with band energies (7 atoms, 250 k-points, bands at 301 k-points): 2.4 min on 4 vCPUs (AMD EPYC).", "Together these used 20 vCPU-minutes."]}}